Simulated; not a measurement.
{"formula": "Mg2Pt3Si2", "space_group": "R3m", "property": "Bader charges", "method": {"name": "r²SCAN, with Bader's analysis of the density", "program": "our DFT code", "known_error": "In our tests on over 100 crystals, our DFT code's and VASP's mean charges of an element differed by 0.01 e in the median, and by about 0.3 e at most, in perchlorates, where our DFT code's match a calculation with all the electrons."}, "notes": ["Sites are numbered by element in the order of the structure's list, and are given only where an element's atoms differ by 0.05 e or more.", "A Bader charge is not an oxidation state: in a salt it's usually smaller, and in an alloy it also counts how the atoms share the space.", "Our own script averages the atoms' charges, and gives any maximum of the density on a bond between two like atoms of a non-metal or metalloid to those atoms.", "Electrons between the atoms, as in an electride, count as an atom's unless the density has a maximum there.", "The values leave out spin–orbit coupling."], "values": {"mean_charges_e": {"Mg": 1.64, "Pt": -1.45, "Si": 0.54}, "charges_of_unlike_sites_e": {"Pt1": -1.76, "Pt2": -1.52, "Pt3": -1.08, "Si1": 0.76, "Si2": 0.31}, "mean_basin_volumes_Å3": {"Mg": 5.1, "Pt": 23.2, "Si": 14.9}}, "structure": {"cell": {"a": 4.284, "c": 20.717}, "sites": [["Mg", "3a", 0, 0, 0], ["Mg", "3a", 0, 0, 0.4826], ["Pt", "3a", 0, 0, 0.1217], ["Pt", "3a", 0, 0, 0.6175], ["Pt", "3a", 0, 0, 0.8703], ["Si", "3a", 0, 0, 0.2454], ["Si", "3a", 0, 0, 0.7411]], "relaxed_in": "r²SCAN", "starting_structure": "a calculated one from the Open Quantum Materials Database"}, "ground_state": {"method": "r²SCAN", "program": "our DFT code", "energy_above_hull_meV_per_atom": 165, "magnetic_order": "none"}, "run_times": {"this_property": ["Our DFT code, r²SCAN single point with Bader charges (7 atoms, 864 k-points): 27 s on 4 vCPUs (Intel Xeon)."]}}